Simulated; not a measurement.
{"formula": "YScNb2Ge2", "space_group": "P4mm", "property": "magnetic moments under pressure", "method": {"name": "r²SCAN, from cells of slightly less and more volume with the shape and atoms relaxed, at 0 K", "program": "dft", "known_error": "In our tests of r²SCAN on three strongly magnetic metals, the net moment's fall with pressure was within 12% of the measured one in two of them, but three times too small in YFe₂, and in 29 crystals whose d ln m/d ln V was 1 or more, another meta-GGA found no magnetic order in half, and typically differed by a factor of two in the rest."}, "notes": ["The remaining notes are on the crystal's structure and ground state.", "r²SCAN can give a metal moments that are too large, or that the real one lacks, and can choose the wrong order."], "values": {"log_moment_slope_with_log_volume": 0.27, "hydrostatic_bulk_modulus_GPa": 112}, "structure": {"cell": {"a": 3.963, "c": 7.71}, "sites": [["Y", "1a", 0, 0, 0], ["Sc", "1b", 0.5, 0.5, 0.2944], ["Nb", "2c", 0.5, 0, 0.6371], ["Ge", "1a", 0, 0, 0.3867], ["Ge", "1b", 0.5, 0.5, 0.8879]], "relaxed_in": "r²SCAN", "starting_structure": "a calculated one from the Open Quantum Materials Database"}, "ground_state": {"method": "r²SCAN", "program": "dft", "energy_above_hull_meV_per_atom": 13, "magnetic_order": "ferromagnetic"}, "notes_on_the_results": {"notes": ["With 2% less and more volume (steps of 0.02 in ln V), and the shape and atoms relaxed, in the same magnetic order, the pressure changes by +2.33 and −2.13 GPa, which is a bulk modulus of 112 GPa. Each 1% of volume changes a by 0.32% and c by 0.37%.", "The integral of the spin density's size, which is 0.25 μB per atom, changes by −0.77% when squeezed and by +0.30% when stretched, so d ln m/d ln V is 0.27. The net moment changes by −0.009 and +0.003 μB per formula unit."]}, "run_times": {"this_property": ["r²SCAN relaxation in a fixed cell, 5 runs (6 atoms, 810 k-points, spin-polarised): from 10 s (1 step) to 60 s (4 steps) on 16 vCPUs (Intel Xeon), summing to 2.6 min."]}}